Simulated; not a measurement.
{"formula": "TiFeZn", "space_group": "I4mm", "property": "relaxed structure and formation energy", "method": {"name": "r²SCAN", "program": "dft", "known_error": "On magnetic metals in our tests, it missed measured formation enthalpies by 0.08 eV per atom and volumes by 2% on average. Its competing phases and elements may have used any of our builds. Put on one zero, their energies agreed within 0.13 meV per atom in nine of ten, but about one magnetic run in fifty ended in another state."}, "notes": ["A learned potential took the relaxation's first steps, and DFT finished it. No distortion of lower symmetry was looked for, except any that an order of spins or orbitals brings, so the crystal may be unstable against one.", "The hull is built from a list of measured and predicted phases of these elements, in the same method. Most of those were relaxed by a learned potential and then loosely by DFT, which in a few left the potential's cell as it was.", "In our tests the cohesive energies of 22 transition metals missed by 0.4 eV per atom on average, and a compound carries its elements' errors in proportion.", "The states at the Fermi level are averaged over about 0.1 eV.", "The formation energy is relative to ω-Ti (lower in r²SCAN than its usual form), ferromagnetic bcc Fe and hcp Zn.", "Our list of phases has no other structure of this formula, so none was compared.", "r²SCAN puts the magnetic metals Cr, Fe and Co too low in energy beside many of their compounds, so one that has been made can seem unstable, most of all where that element is among its competing phases. In our tests, the formation energies of CoSb, Co₂P, Zr₂Co, HfCo₂, FeGe, FeSi and Cr₃Si lay about 0.1 to 0.2 eV per atom above measured ones, but those of Pt's alloys with Cr or Fe (CrPt₃, FePt, FePt₃ and Fe₃Pt) lay about as far below.", "r²SCAN can give a metal moments that are too large, or that the real one lacks, and can choose the wrong order."], "values": {"formation_energy_eV_per_atom": -0.129, "energy_above_hull_meV_per_atom": 125, "cohesive_energy_eV_per_atom": 3.74, "band_gap_eV": 0.0, "states_at_fermi_level_per_eV_per_atom": 0.68, "unenhanced_sommerfeld_coefficient_mJ_per_K2_per_mol_of_atoms": 1.6, "density_g_per_cm3": 6.72, "volume_Å3_per_atom": 13.93, "magnetic_order": "ferrimagnetic", "kind_of_order_is_decided_in_this_method": true, "net_moment_μB_per_formula_unit": 1.03, "dimensions_of_bonding": 3, "is_polar": true, "nearest_neighbours_Å": {"Ti–Fe": 2.55, "Fe–Zn": 2.63}, "neighbours": {"Ti": "5 Fe (4 at 2.55 and 1 at 2.98 Å), 5 Zn (1 at 2.68 and 4 at 2.72 Å) and 4 Ti at 3.13 Å", "Fe": "5 Ti (4 at 2.55 and 1 at 2.98 Å) and 5 Zn (4 at 2.63 and 1 at 2.85 Å)", "Zn": "5 Fe (4 at 2.63 and 1 at 2.85 Å), 5 Ti (1 at 2.68 and 4 at 2.72 Å) and 4 Zn at 3.13 Å"}, "shortest_distances_of_other_pairs_Å": {"Fe–Fe": 3.13}, "lowest_mixture_of_other_formulas": [{"formula": "TiFe2", "space_group": "Fd-3m", "share_of_atoms": 0.5, "formation_energy_eV_per_atom": -0.218, "structure_is_by_analogy": true}, {"formula": "TiZn2", "space_group": "P6_3/mmc", "share_of_atoms": 0.5, "formation_energy_eV_per_atom": -0.29, "structure_is_from": "the Materials Project"}], "energy_above_that_mixture_meV_per_atom": 125}, "structure": {"cell": {"a": 3.133, "c": 8.512}, "sites": [["Ti", "2a", 0, 0, 0], ["Fe", "2a", 0, 0, 0.3505], ["Zn", "2a", 0, 0, 0.6851]], "relaxed_in": "r²SCAN", "before_relaxation": {"source": "a calculated one from the Alexandria database", "space_group": "I4mm", "cell": {"a": 3.056, "c": 8.669}, "sites": [["Ti", "2a", 0, 0, 0], ["Fe", "2a", 0, 0, 0.3633], ["Zn", "2a", 0, 0, 0.6921]]}}, "notes_on_the_results": {"notes": ["The TiFe₂ in the mixture lies 7 meV per atom below a measured form, which is in space group P6_3/mmc (COD 1539904)."]}, "run_times": {"relaxation_and_ground_state": ["The learned potential PET-OMat, first guess at the structure, which DFT may not use (3 atoms): 11 s on 4 vCPUs (AMD EPYC).", "r²SCAN single point, 3 runs (3 atoms, spin-polarised): from 13 s (243 k-points) to 18 s (784 k-points, light settings) on 4 vCPUs, summing to 48 s.", "r²SCAN relaxation (3 atoms, 864 k-points, spin-polarised, 7 steps): 22 s on 4 vCPUs (Intel Xeon).", "r²SCAN relaxation, 2 runs (spin-polarised): 18 s (6 atoms, 480 k-points, 6 steps) and 21 s (3 atoms, 5,400 k-points, 5 steps) on 16 vCPUs.", "r²SCAN single point, 15 runs (light settings): from 5 s (3 atoms, 800 k-points) to 20 s (12 atoms, 200 k-points, spin-polarised) on 4 vCPUs, summing to 3.1 min.", "r²SCAN single point (6 atoms, 1,152 k-points, spin-polarised): 19 s on 16 vCPUs (AMD EPYC).", "r²SCAN single point with band energies (3 atoms, 5,400 k-points, bands at 460 k-points, spin-polarised): 15 s on 16 vCPUs (AMD EPYC).", "Together these used 37 vCPU-minutes."]}}